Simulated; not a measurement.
{"formula": "MnF2", "space_group": "P4_2/nmc", "property": "band gap", "method": {"name": "HSE06, without phonons or spin–orbit coupling", "program": "dft"}, "notes": ["Whether the gap is direct is judged in the zone of the magnetic cell, which is twice as large as the crystal's primitive cell and folds its bands.", "Excitations within a partly filled d shell can absorb light far below this gap.", "The remaining notes are on the crystal's structure and ground state.", "r²SCAN+U can choose the wrong magnetic order, or give one to a crystal that really has none."], "caution": "The crystal's structure or ground state is in some doubt; see the notes after the results.", "structure": {"origin_choice": 2, "cell": {"a": 3.662, "c": 5.238}, "sites": [["Mn", "2a", 0.75, 0.25, 0.75], ["F", "4d", 0.25, 0.25, 0.0369]], "relaxed_in": "r²SCAN+U (U = 1.7 eV on Mn)", "starting_structure": "a calculated one from the Open Quantum Materials Database"}, "values": {"band_gap_eV": 5.24, "gap_type": "direct", "least_direct_gap_eV": 5.24, "sizes_of_the_largest_moments_within_atomic_spheres_μB": {"Mn": 4.32}}, "measured": ["Measured on MnF2 (rutile, P42/mnm): band gap 9.0 eV.", "Measured on MnF2 (phase not stated): band gap 9.9 eV (polymorph uncertain).", "Measured on MnF2 (rutile, P42/mnm): ordered moment 5 μB (for Mn)."], "ground_state": {"method": "r²SCAN+U", "program": "dft", "energy_above_hull_meV_per_atom": 25, "band_gap_eV": 4.06, "magnetic_order": "antiferromagnetic"}, "notes_on_the_results": {"notes": ["The remaining notes are on the crystal's structure and ground state.", "The crystal lies 25 meV per atom above another structure of this formula, a measured one (COD 9007535) in space group P4_2/mnm."], "on_the_method": {"known_error": "We have no test on such salts of divalent manganese, and in our tests on ten ionic halides without moments, to which it gave 4 to 6 eV, HSE06 was 1.1 to 2.6 eV narrower than the measured band gap."}}, "run_times": {"this_property": ["HSE06 single point with band energies (12 atoms, 32 k-points, bands at 2 k-points, spin-polarised): 25 s on 16 vCPUs (Intel Xeon)."]}}